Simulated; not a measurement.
{"formula": "BN0.969P0.031", "space_group": "F-43m", "property": "random alloy", "of": {"alloy": "BN1-xPx", "x": 0.031}, "method": {"name": "r²SCAN on a special quasirandom cell of 130 atoms, at 0 K and without the entropy of mixing; the gap is HSE06's without spin–orbit coupling, self-consistent on one k-point, plus what a dense mesh adds in the end members, and with degenerate band edges averaged", "program": "The DFT code, and icet 4.0 for the arrangement", "known_error": "In our tests on 14 alloys of tetrahedral semiconductors, the gap (with spin–orbit coupling, where that was calculated) was on average 0.2 eV narrower than the measured one (mostly at low temperature)."}, "notes": ["A point with no name holds a band edge of an end member, and in the alloy may lie on a valley's slope.", "In our tests two codes' mixing energies differed by up to 1.3 meV per atom, which here would be 0.09 eV in the interaction parameter.", "The cell holds only 2 P atoms, so it is a rough stand-in for a random alloy, above all for the bowing.", "The distances are means over each shared site's 4 nearest atoms.", "Coordinates of k are in the reciprocal axes of the conventional cell."], "structure": {"cell": {"a": 3.644}, "sites": [["B", "4a", 0, 0, 0], [{"N": 0.969, "P": 0.031}, "4c", 0.25, 0.25, 0.25]], "relaxed_in": "r²SCAN", "starting_structure": "one between the relaxed BN and BP, both begun in the structure of BN, which is a measured one from the Crystallography Open Database"}, "values": {"band_gap_eV": 5.24, "band_gap_with_spin_orbit_eV": 5.24, "gap_type": "indirect", "valence_top_at": "Γ", "conduction_bottom_at": "X", "gaps_to_the_conduction_edge_at_other_points_eV": {"near k = (0.83, 0, 0)": 5.57}, "bowing_at_this_x_eV": 14.83, "end_members_gaps_in_this_structure_eV": {"BN": 5.79, "BP": 1.96}, "mixing_energy_meV_per_atom": 79.6, "interaction_parameter_eV_per_shared_site": 5.335, "formation_energy_eV_per_atom": -1.215, "density_g_per_cm3": 3.48, "volume_Å3_per_atom": 6.05, "volume_above_vegards_law_percent": 0.4, "mean_nearest_neighbour_distances_Å": {"B–N": 1.57, "B–P": 1.78}}, "ground_state": {"method": "r²SCAN", "program": "dft", "energy_above_hull_meV_per_atom": 137}, "notes_on_the_results": {"notes": ["The bowing is of the gap from Γ to X, which is 5.79 eV in BN and 2.06 in BP.", "Among measured and predicted phases the hull is of BN (P6_3/mmc) and BP (F-43m), and lies 57 meV per atom below the end members in this structure, from which the mixing energy is taken.", "The structure is the supercell's average, in BN's symmetry, and the atoms lie up to 0.21 Å from its sites. A learned potential took the relaxation's first steps, and DFT finished it.", "The formation energy is relative to α-rhombohedral B, N₂ molecules and black P (measured enthalpies usually start from red P or else from white P, which lies higher)."]}, "run_times": {"this_property": ["r²SCAN single point, 3 runs (2 atoms): from 4 s (9×9×9 k-mesh, spin-polarised) to 5 s (520 k-points) on 4 vCPUs, summing to 13 s.", "r²SCAN relaxation (2 atoms, 9×9×9 k-mesh, 5 steps): 3 s on 4 vCPUs (AMD EPYC 9R45).", "r²SCAN single point with band energies, 2 runs (2 atoms, 9×9×9 k-mesh): 2 s (bands at 5 k-points) and 3 s (bands at 146 k-points) on 4 vCPUs.", "The learned potential PET-MAD, first guess at the structure, which DFT may not use (2 atoms): 17 s on 4 vCPUs (AMD EPYC).", "r²SCAN single point, 3 runs (2 atoms): from 5 s (7×7×7 k-mesh, spin-polarised) to 9 s (520 k-points) on 4 vCPUs (Intel Xeon), summing to 19 s.", "r²SCAN relaxation (2 atoms, 7×7×7 k-mesh, 4 steps): 6 s on 4 vCPUs (Intel Xeon).", "r²SCAN relaxation (130 atoms, 2×2×2 k-mesh, 4 steps): 37 s on 16 vCPUs (Intel Xeon).", "r²SCAN single point with band energies, 4 runs (2 atoms): from 3 s (7×7×7 k-mesh, bands at 13 k-points) to 5 s (65 k-points, bands at 4 k-points) on 4 vCPUs (Intel Xeon), summing to 18 s.", "r²SCAN single point with band energies (130 atoms, 1 k-point, bands at 19 k-points): 41 s on 16 vCPUs (Intel Xeon).", "The learned potential PET-MAD, relaxations of the shaken end members, with the choice of their supercell (130 atoms): 36 s on 4 vCPUs (Intel Xeon).", "HSE06 single point with band energies, 4 runs (2 atoms, bands at 4 k-points): from 3 s (432 k-points) to 7 s (65 k-points) on 16 vCPUs, summing to 17 s.", "icet and the learned potential PET-MAD, search for a special quasirandom structure, and its relaxation to start DFT from (130 atoms): 26 s on 4 vCPUs (Intel Xeon).", "r²SCAN+SOC single point with band energies, 2 runs (2 atoms, 65 k-points, bands at 4 k-points): 5 to 7 s each on 4 vCPUs (Intel Xeon).", "HSE06 single point with unfolded bands (130 atoms, 1 k-point, bands at 4 k-points): 2.7 min on 16 vCPUs (AMD EPYC).", "Together these used 79 vCPU-minutes.", "Its runs, timed or not, include those on its pure end members."]}}